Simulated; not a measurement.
{"formula": "Sr2CaZn3", "space_group": "P4/mmm", "property": "plasma frequency and Fermi velocity", "method": {"name": "r²SCAN", "program": "The DFT code and BoltzTraP2 26.3.1", "known_error": "In our tests on 28 metals, its plasma frequencies missed the measured ones by 13% in the median and were mostly too high, most of all in the magnets Fe and FeSn, at 1.7 and 2.6 times the measured."}, "notes": ["BoltzTraP2 interpolated the bands from 315 irreducible k-points. The sums over the Fermi surface are at 300 K, without spin–orbit coupling. The plasma frequency is Drude's, unscreened. All electrons are taken to have one mean free path λ, which isn't calculated. Correlations that make electrons heavier are left out."], "values": {"plasma_frequency_eV": 4.93, "rms_fermi_velocity_1e5_m_per_s": 6.06, "resistivity_times_mean_free_path_1e-16_ohm_m2": 14.1, "lowest_plasma_frequency_eV": 4.46, "highest_plasma_frequency_eV": 5.15, "resistivity_times_mean_free_path_along_best_axis_1e-16_ohm_m2": 12.7, "resistivity_times_mean_free_path_along_worst_axis_1e-16_ohm_m2": 18.1}, "structure": {"cell": {"a": 3.817, "c": 11.385}, "sites": [["Sr", "2g", 0, 0, 0.3266], ["Ca", "1a", 0, 0, 0], ["Zn", "1d", 0.5, 0.5, 0.5], ["Zn", "2h", 0.5, 0.5, 0.1453]], "relaxed_in": "r²SCAN", "starting_structure": "a calculated one from the Alexandria database"}, "ground_state": {"method": "r²SCAN", "program": "dft", "energy_above_hull_meV_per_atom": 47, "magnetic_order": "none"}, "notes_on_the_results": {"notes": ["The plasma frequency is 5.15 eV in the ab plane and 4.46 along c, with a root mean square of 4.93. On their own k-mesh, these sums have 0.70 states per eV and atom at the Fermi level.", "The resistivity times λ is 12.7 × 10⁻¹⁶ Ω m² in the ab plane and 18.1 along c, with a harmonic mean of 14.1."]}, "run_times": {"this_property": ["r²SCAN single point with band energies, 2 runs (6 atoms, 256 k-points): 15 s (bands at 126 k-points) and 19 s (bands at 56 k-points) on 4 vCPUs (AMD EPYC).", "r²SCAN single point with band energies, 3 runs (6 atoms, 256 k-points): from 8 s to 9 s (both of those: bands at 320 k-points) on 16 vCPUs (AMD EPYC), summing to 26 s.", "BoltzTraP2, band interpolation and Boltzmann transport, 3 runs (6 atoms, 7 bands): from 19 s (315 irreducible k-points) to 21 s (56 irreducible k-points) on 4 vCPUs (AMD EPYC), summing to 60 s.", "Together these used 13 vCPU-minutes."]}}